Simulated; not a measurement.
{"formula": "Ba2Mn2Sb2O", "space_group": "P6_3/mmc", "property": "shifts of the vibrations at Γ with pressure", "method": {"name": "harmonic modes at Γ, from force constants by displacements in r²SCAN+rVV10, in cells with 2% less and more volume, with the shape and atoms relaxed, in the same magnetic order", "program": "The DFT code, with our own scripts for the modes and their slopes", "known_error": "We haven't tested a magnet's slopes against measurement, but in 14 insulators without moments, half of 62 measured slopes, all under 10 cm⁻¹ per GPa, were met within 0.4."}, "notes": ["A Grüneisen parameter is −d ln ν/d ln V, and a slope is that times the frequency over the bulk modulus, both at zero pressure and 0 K.", "Under 50 cm⁻¹ neither a Grüneisen parameter nor a slope counts as a value, since a small error in the forces can change them much.", "In our tests, two codes' Grüneisen parameters differed by up to 0.15 for lines above 170 cm⁻¹, and mostly by up to 0.4 for those from 90 to 150, and none under 90 was compared. For a line near 90 cm⁻¹ that pressure softens fast, they were −5.9 and −4.4.", "Polar modes are taken at their transverse frequencies.", "The magnetic order lowers the symmetry, and so splits some lines. Their means are given.", "The values leave out spin–orbit coupling.", "The remaining notes are on the crystal's structure and ground state.", "A non-collinear magnetic order, of which none was calculated, may be lower.", "Without a U, the gap in r²SCAN+rVV10 of a compound with moments on an open d shell can be several times too narrow.", "r²SCAN+rVV10 can choose the wrong magnetic order, or give one to a crystal that really has none."], "caution": "Some of these results are doubtful; see the notes after them.", "structure": {"cell": {"a": 4.703, "c": 19.81}, "sites": [["Ba", "2a", 0, 0, 0], ["Ba", "2b", 0, 0, 0.25], ["Mn", "4f", "1/3", "2/3", 0.1506], ["Sb", "4f", "1/3", "2/3", 0.6147], ["O", "2c", "1/3", "2/3", 0.25]], "relaxed_in": "r²SCAN+rVV10", "starting_structure": "a measured one from the Crystallography Open Database"}, "values": {"highest_mode_slope_cm-1_per_GPa": 5.4, "highest_mode_gruneisen_parameter": 0.44, "least_gruneisen_parameter_of_modes_from_50_cm-1": 0.44, "modes": [{"frequency_cm-1": 38, "symmetry": "E2g", "allowed_in": "Raman", "gruneisen_parameter": null, "slope_cm-1_per_GPa": null, "kinetic_energy_and_motion": "Ba 38%, Sb 36%, Mn 22%"}, {"frequency_cm-1": 46, "symmetry": "E2u", "allowed_in": "neither Raman nor infrared", "gruneisen_parameter": null, "slope_cm-1_per_GPa": null, "kinetic_energy_and_motion": "Ba 55%, Sb 36%"}, {"frequency_cm-1": 54, "symmetry": "B1g", "allowed_in": "neither Raman nor infrared", "gruneisen_parameter": 1.3, "slope_cm-1_per_GPa": 1.5, "kinetic_energy_and_motion": "Ba 38%, Sb 35%, Mn 23%"}, {"frequency_cm-1": 65, "symmetry": "B2u", "allowed_in": "neither Raman nor infrared", "gruneisen_parameter": 0.9, "slope_cm-1_per_GPa": 1.2, "kinetic_energy_and_motion": "Sb 56%, Ba 42%"}, {"frequency_cm-1": 72, "symmetry": "E1u", "allowed_in": "infrared", "gruneisen_parameter": 2.2, "slope_cm-1_per_GPa": 3.3, "kinetic_energy_and_motion": "Ba 95%"}, {"frequency_cm-1": 76, "symmetry": "E1g", "allowed_in": "Raman", "gruneisen_parameter": 1.2, "slope_cm-1_per_GPa": 1.9, "kinetic_energy_and_motion": "Sb 75%, Mn 25%"}, {"frequency_cm-1": 90, "symmetry": "E2u", "allowed_in": "neither Raman nor infrared", "gruneisen_parameter": 1.9, "slope_cm-1_per_GPa": 3.5, "kinetic_energy_and_motion": "Ba 45%, Sb 40%, Mn 16%"}, {"frequency_cm-1": 99, "symmetry": "A1g", "allowed_in": "Raman", "gruneisen_parameter": 0.9, "slope_cm-1_per_GPa": 1.9, "kinetic_energy_and_motion": "Sb 98%"}, {"frequency_cm-1": 102, "symmetry": "E2g", "allowed_in": "Raman", "gruneisen_parameter": 1.4, "slope_cm-1_per_GPa": 2.9, "kinetic_energy_and_motion": "Ba 55%, Sb 41%"}, {"frequency_cm-1": 104, "symmetry": "E1u", "allowed_in": "infrared", "gruneisen_parameter": 1.5, "slope_cm-1_per_GPa": 3.3, "kinetic_energy_and_motion": "Ba 56%, Sb 39%"}, {"frequency_cm-1": 105, "symmetry": "A2u", "allowed_in": "infrared", "gruneisen_parameter": 1.1, "slope_cm-1_per_GPa": 2.3, "kinetic_energy_and_motion": "Ba 68%, Sb 27%"}, {"frequency_cm-1": 111, "symmetry": "A2u", "allowed_in": "infrared", "gruneisen_parameter": 2.0, "slope_cm-1_per_GPa": 4.5, "kinetic_energy_and_motion": "Ba 70%, Sb 27%"}, {"frequency_cm-1": 118, "symmetry": "B1g", "allowed_in": "neither Raman nor infrared", "gruneisen_parameter": 1.0, "slope_cm-1_per_GPa": 2.4, "kinetic_energy_and_motion": "Sb 59%, Ba 39%"}, {"frequency_cm-1": 132, "symmetry": "B2u", "allowed_in": "neither Raman nor infrared", "gruneisen_parameter": 1.3, "slope_cm-1_per_GPa": 3.4, "kinetic_energy_and_motion": "Ba 58%, Sb 42%"}, {"frequency_cm-1": 149, "symmetry": "A2u", "allowed_in": "infrared", "gruneisen_parameter": 0.5, "slope_cm-1_per_GPa": 1.6, "kinetic_energy_and_motion": "Mn 66%, Ba 20%; shifts Mn₂O groups"}, {"frequency_cm-1": 149, "symmetry": "B1g", "allowed_in": "neither Raman nor infrared", "gruneisen_parameter": 0.5, "slope_cm-1_per_GPa": 1.6, "kinetic_energy_and_motion": "Mn 66%, Ba 23%; shifts Mn₂O groups"}, {"frequency_cm-1": 182, "symmetry": "E2u", "allowed_in": "neither Raman nor infrared", "gruneisen_parameter": 1.63, "slope_cm-1_per_GPa": 6.0, "kinetic_energy_and_motion": "Mn 75%, Sb 24%; turns Mn₂O groups"}, {"frequency_cm-1": 182, "symmetry": "E1g", "allowed_in": "Raman", "gruneisen_parameter": 1.62, "slope_cm-1_per_GPa": 6.0, "kinetic_energy_and_motion": "Mn 75%, Sb 25%; turns Mn₂O groups"}, {"frequency_cm-1": 183, "symmetry": "E1u", "allowed_in": "infrared", "gruneisen_parameter": 1.6, "slope_cm-1_per_GPa": 6.0, "kinetic_energy_and_motion": "Mn 73%, Sb 22%; shifts Mn₂O groups"}, {"frequency_cm-1": 183, "symmetry": "E2g", "allowed_in": "Raman", "gruneisen_parameter": 1.59, "slope_cm-1_per_GPa": 6.0, "kinetic_energy_and_motion": "Mn 73%, Sb 23%; shifts Mn₂O groups"}, {"frequency_cm-1": 231, "symmetry": "A1g", "allowed_in": "Raman", "gruneisen_parameter": 0.52, "slope_cm-1_per_GPa": 2.4, "kinetic_energy_and_motion": "Mn 98%; stretches Mn–O symmetrically"}, {"frequency_cm-1": 231, "symmetry": "B2u", "allowed_in": "neither Raman nor infrared", "gruneisen_parameter": 0.52, "slope_cm-1_per_GPa": 2.5, "kinetic_energy_and_motion": "Mn 98%; stretches Mn–O symmetrically"}, {"frequency_cm-1": 267, "symmetry": "E1u", "allowed_in": "infrared", "gruneisen_parameter": 1.23, "slope_cm-1_per_GPa": 6.8, "kinetic_energy_and_motion": "O 96%; bends Mn₂O groups"}, {"frequency_cm-1": 268, "symmetry": "E2g", "allowed_in": "Raman", "gruneisen_parameter": 1.23, "slope_cm-1_per_GPa": 6.7, "kinetic_energy_and_motion": "O 96%; bends Mn₂O groups"}, {"frequency_cm-1": 559, "symmetry": "A2u", "allowed_in": "infrared", "gruneisen_parameter": 0.48, "slope_cm-1_per_GPa": 5.5, "kinetic_energy_and_motion": "O 90%; stretches Mn–O antisymmetrically"}, {"frequency_cm-1": 599, "symmetry": "B1g", "allowed_in": "neither Raman nor infrared", "gruneisen_parameter": 0.44, "slope_cm-1_per_GPa": 5.4, "kinetic_energy_and_motion": "O 90%; stretches Mn–O antisymmetrically"}], "bulk_modulus_GPa": 49, "percent_change_of_axes_for_1_percent_of_volume": {"a": 0.29, "c": 0.43}}, "ground_state": {"method": "r²SCAN+rVV10", "program": "dft", "energy_above_hull_meV_per_atom": 0, "magnetic_order": "antiferromagnetic"}, "notes_on_the_results": {"notes": ["Those differ slightly, which adds to the error of any difference between the runs, and can by itself fail a check.", "A separate calculation of its harmonic spectrum, by frozen waves, found no imaginary mode at its own wavevectors.", "The remaining notes are on the crystal's structure and ground state.", "In its magnetic order, a distortion strains the crystal by up to 0.4% and shifts atoms by up to 0.02 Å, which is averaged out in the structure that is given."]}, "run_times": {"this_property": ["r²SCAN+rVV10 relaxation in a fixed cell, 6 runs (28 atoms, 48 k-points, spin-polarised): from 28 s (1 step) to 57 s (4 steps) on 16 vCPUs (AMD EPYC), summing to 4.5 min.", "r²SCAN+rVV10 finite-difference Γ-point phonons with their ground state (28 atoms, 30 k-points, spin-polarised): 6.2 min on 16 vCPUs (AMD EPYC).", "r²SCAN+rVV10 finite-difference Γ-point phonons with their ground state, 3 runs (28 atoms, 120 k-points, spin-polarised): 1.8 to 2.3 h each on 16 vCPUs (AMD EPYC), summing to 6.0 h.", "Together these used 99 vCPU-hours."]}}